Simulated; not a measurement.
{"formula": "ZnNbO3F", "space_group": "C2/m", "property": "surface energy and band edges", "of": {"face": "(1 0 0)", "termination": "O, with Zn at 0.29 Å beneath it as cut"}, "method": {"name": "r²SCAN on a slab, with HSE06 for the band edges that are marked so", "program": "dft", "known_error": "In our tests on ten faces, ionisation energies were on average 0.4 eV off in HSE06 and 0.8 in r²SCAN, and up to 1.1 and 1.7 too low (MgO), and seven faces' affinities 0.3 and 0.4 eV off on average, and up to 0.9 and 1.2; the surface energy is untested."}, "notes": ["The band edges are the crystal's own, and leave out the face's states in the gap.", "The cut breaks 7.9 Zn–O (1.98 Å) bonds per nm², for the two new faces together.", "The slab is bare and stoichiometric. A learned potential (PET-OMat) chose its cut and starting positions, from which r²SCAN relaxed it, with its middle held. A reconstruction may have been missed.", "The remaining notes are on the crystal's structure and ground state.", "In a wide-gap oxide of Ti, V, Nb, Ta, Mo or W, the gap in r²SCAN is typically 0 to 15% below the measured edge of absorption, by our tests."], "structure": {"cell": {"a": 13.351, "b": 3.801, "c": 6.634, "beta": 107.28}, "sites": [["Zn", "4i", 0.0891, 0, 0.203], ["Nb", "4i", 0.1824, 0, 0.7856], ["O", "4i", 0.0661, 0, 0.8831], ["O", "4i", 0.1286, 0, 0.5078], ["O", "4i", 0.2748, 0, 0.1481], ["F", "4i", 0.3467, 0, 0.7843]], "relaxed_in": "r²SCAN", "starting_structure": "a calculated one from the Open Quantum Materials Database", "slab": {"atoms": 36, "thickness_A": 19.1, "surface_cell": {"a": 3.8, "b": 6.63, "gamma": 90.0}}}, "values": {"surface_energy_J_per_m2": 0.47, "ionisation_energy_eV": 7.44, "electron_affinity_eV": 3.28, "ionisation_energy_hse06_eV": 8.32, "electron_affinity_hse06_eV": 2.91, "gap_at_face_eV": 4.03, "empty_surface_states_below_conduction_bottom_eV": 0.13, "tensile_surface_stress_averaged_over_directions_N_per_m": 1.4, "outer_atoms_move_out_from_slab_middle_A": {"O": -0.03}}, "ground_state": {"method": "r²SCAN", "program": "dft", "energy_above_hull_meV_per_atom": 21, "magnetic_order": "none"}, "notes_on_the_results": {"notes": ["The remaining notes are on the crystal's structure and ground state.", "The crystal's relaxation began in space group P-1 with 12 atoms in the primitive cell, and ended within 0.03 Å of the higher symmetry of space group C2/m."]}, "run_times": {"this_property": ["The learned potential PET-OMat, first guess at the structure, which DFT may not use (12 atoms): 10 s on 4 vCPUs (AMD EPYC).", "The learned potential PET-OMat, screening and relaxations of candidate slabs, 3 runs (at most 128 atoms): from 86 s (1 face) to 13 min (15 faces) on 16 vCPUs (AMD EPYC), summing to 17 min.", "r²SCAN relaxation in a fixed cell, 6 runs (cell with vacuum): from 9 s (24 atoms, 15 k-points, 5 steps) to 24 s (36 atoms, 15 k-points, 9 steps) on 16 vCPUs (AMD EPYC), summing to 89 s.", "r²SCAN single point, 5 runs (cell with vacuum): from 9 s to 16 s (both of those: 36 atoms, 18 k-points) on 16 vCPUs (AMD EPYC), summing to 58 s.", "r²SCAN single point, 7 runs: from 16 s (12 atoms, 72 k-points) to 27 s (24 atoms, 18 k-points, cell with vacuum) on 4 vCPUs (Intel Xeon), summing to 2.4 min.", "r²SCAN single point with band energies, 3 runs (36 atoms, bands at 35 k-points, cell with vacuum): from 23 s to 25 s (both of those: 18 k-points) on 16 vCPUs (AMD EPYC), summing to 73 s.", "r²SCAN single point with band energies, 2 runs (12 atoms, bands at 1 k-point): 7 s (48 k-points) and 8 s (45 k-points) on 4 vCPUs (Intel Xeon).", "HSE06 single point with band energies (12 atoms, 45 k-points, bands at 7 k-points): 14 s on 16 vCPUs (AMD EPYC).", "HSE06 single point, 3 runs (24 atoms, 8 k-points, cell with vacuum): 26 s each on 16 vCPUs, summing to 78 s.", "Together these used 6.0 vCPU-hours.", "These runs were for 3 cuts of its faces together."]}}